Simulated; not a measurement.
{"formula": "Bi3InS6", "space_group": "Cmc2_1", "property": "effective masses", "method": {"name": "r²SCAN+rVV10 without spin–orbit coupling or phonons, as the bare bands' conductivity masses, averaged over each edge's carriers at 300 K", "program": "The DFT code and BoltzTraP2 26.3.1", "known_error": "Without spin–orbit coupling, masses in compounds of Tl, Pb, Bi, Po or At can be far off, and in our tests on two lead chalcogenides were about four times the measured ones or more."}, "notes": ["A carrier's mass is the harmonic mean over directions.", "The distance to the next band is the least at one k-point, among the states within 0.1 eV of the edge.", "Spin–orbit coupling on its heavy atoms can change the masses markedly.", "Coordinates of k are in the reciprocal axes of the conventional cell.", "The remaining notes are on the crystal's structure and ground state.", "Without spin–orbit coupling, the gap in r²SCAN+rVV10 of a compound of Pb, Bi or Po can be far wider than the real one, as it is in PbTe and Bi₂Te₃.", "With spin–orbit coupling a gap in r²SCAN+rVV10 is usually too narrow, so it needn't be nearer the real one than the gap without."], "structure": {"cell": {"a": 11.064, "b": 13.673, "c": 6.662}, "sites": [["Bi", "4a", 0, 0.0997, 0], ["Bi", "8b", 0.1879, 0.3968, 0.0693], ["In", "4a", 0, 0.3024, 0.6058], ["S", "4a", 0, 0.2775, 0.2459], ["S", "4a", 0, 0.4632, 0.7747], ["S", "8b", 0.1617, 0.03, 0.2828], ["S", "8b", 0.1707, 0.2299, 0.7981]], "relaxed_in": "r²SCAN+rVV10", "starting_structure": "a calculated one from the Alexandria database"}, "values": {"electron_mass_mₑ": 0.65, "electron_masses_by_direction_mₑ": {"along a": 0.46, "along b": 0.61, "along c": 1.2}, "electron_density_of_states_mass_mₑ": 1.2, "effective_density_of_conduction_states_at_300_K_per_cm3": 3.4e+19, "conduction_bottom_at": "near k = (0, 0, 0.33)", "distance_to_the_next_conduction_band_eV": 0.0, "hole_mass_mₑ": 1.7, "hole_masses_by_direction_mₑ": {"along a": 1.1, "along c": 1.9, "along b": 4.2}, "hole_density_of_states_mass_mₑ": 8.0, "effective_density_of_valence_states_at_300_K_per_cm3": 5.7e+20, "valence_top_at": "near k = (0.44, 0.5, 0.4)", "distance_to_the_next_valence_band_eV": 0.0}, "ground_state": {"method": "r²SCAN+rVV10", "program": "dft", "energy_above_hull_meV_per_atom": 61, "magnetic_order": "none"}, "run_times": {"this_property": ["r²SCAN+rVV10 single point with band energies, 6 runs (20 atoms, 16 k-points): from 13 s (bands at 27 k-points) to 85 s (bands at 320 k-points) on 16 vCPUs (AMD EPYC), summing to 5.4 min.", "r²SCAN+rVV10 single point with band energies (20 atoms, 16 k-points, bands at 2 k-points): 14 s on 4 vCPUs (AMD EPYC).", "BoltzTraP2, band interpolation and Boltzmann transport (20 atoms, 10 bands, 670 irreducible k-points): 17 s on 4 vCPUs (AMD EPYC).", "Together these used 88 vCPU-minutes."]}}